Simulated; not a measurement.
{"step": "OC(O)C(O)CC(O)O* → CC(O)C(O)O* + CO2*", "face": "Cu(111)", "about": "Part of a network of reactions for the thermal atomic layer deposition of Cu on itself. The slab was cut from the crystal at rev-vdW-DF2's lattice (a = 3.608 Å), and is 6.2 Å thick, with its lowest 50% of atoms held. In rev-vdW-DF2's tests of this slab with Cl, CO and an adatom, a finer k-mesh than the energies' moved an energy of adsorption by up to 0.02 eV (1.4%), a wider cell (where the site was the same) by 0.03 eV (2.2%), and more held layers by 0.04 eV (3.0%), where the percentages are of those energies' mean size.", "method": "Plane-wave PAW DFT in our DFT code. rev-vdW-DF2 made the structures and vibrations, from starts that learned potentials proposed, and r²SCAN+rVV10, optB88-vdW and RPBE are single points on those structures. optB88-vdW is close kin to rev-vdW-DF2, so their agreement shows little, and RPBE has no dispersion, so it binds large fragments too weakly. A star marks what is adsorbed. Each fragment is alone in its cell on a clean face, where a film that grows is crowded and rough. Energies are electronic, with no zero-point energy unless they say so. The slab is Cu64, with its lowest 32 atoms held, in a cell of 0.90 nm² by 22.5 Å, with a dipole correction. Its k-mesh is 2×2 shifted for structures and 4×4 shifted for energies, which are extrapolated from a Gaussian smearing of 0.2 eV. Each energy had a search for lower electronic states. rev-vdW-DF2's also tested for a magnet, and the other methods have spin only where it found one. Wavenumbers are with the slab held still, so by the reduced mass the stretch of a bond to one of its atoms is too low, by up to about half where that atom is much the lighter. Reactants and products are each at their lowest found, and apart, from runs that aren't among those timed here. Atoms count as bonded within 1.22 times the sum of their covalent radii plus 0.1 Å, and hollows of different stacking aren't told apart.", "search": "The learned potential PET-MAD began 18 scans and 40 guesses with the bonds half made, and refined the lowest, which it also tried at 24 other places. Another learned potential climbed from 32 copies of the lowest tops. DFT tried 4 of the lowest paths, and a lower one may exist. Moves between sites and conformers are taken to be faster than the step. One calculator jumped between all these structures, which is the likely cause of any warning on its trajectory's energy.", "known_errors": ["Against 15 barriers of small molecules on Ru, Rh, Ir and NiAl, derived from measurements (three are those of functionals that match molecular beams, one of them RPBE), the mean absolute error was 0.41 eV (46% of the mean size) in rev-vdW-DF2, 0.50 (55%) in r²SCAN+rVV10, 0.35 (39%) in optB88-vdW and 0.16 (18%) in RPBE. On average rev-vdW-DF2 put the 7 from the gas 0.56 eV (77%) too low, the 5 splittings on the surface 0.29 eV (31%) too low and the 3 recombinations 0.28 eV (22%) too high. In rev-vdW-DF2, 29 differences between them of over 0.2 eV (0.87 on average) were 58% off, and 86% had the right sign. So rev-vdW-DF2 missed our pass mark (0.2 eV and 25%, with differences under 50% off and 85% right in sign). RPBE met it. Trends between faces are barely tested. No measured case had a halogen, a precursor or a large ligand, or was on Mo or a silicide.", "No measured case had B, Si, P, a bare cluster or a C–C scission, and the error in an energy of formation grows with each atom.", "A random 162 steps were searched again on PET-MAD alone, about three times as hard and from another seed. In rev-vdW-DF2 its top was over 0.1 eV lower (about 14% of a typical barrier) in 24, and that much higher in 11. Only 10 of the lower ones were converged saddles that lead to the products, and those were at most 0.5 eV lower.", "As a test of the program alone, VASP made r²SCAN+rVV10 single points on the same structures for 1099 steps of smaller fragments without spin. Its barriers differed from our DFT code's by a mean 0.004 eV (0.6% of their mean size), and by at most 0.03."], "outcome": "The top is a saddle that was converged on DFT's forces, with a negative curvature along its mode. DFT relaxations from its two sides gave the structures before and after it. Those could stop at 0.05 eV/Å, so either may be a shelf and no true minimum.", "top_above_the_reactants_eV": {"rev-vdW-DF2": 0.71, "r²SCAN+rVV10": 0.86, "optB88-vdW": 0.69, "RPBE": 0.5, "range": "0.36 eV, 52% of their mean size (0.17 eV without RPBE)"}, "reaction_energy_eV": {"rev-vdW-DF2": 0.2, "r²SCAN+rVV10": 0.5, "optB88-vdW": 0.16, "RPBE": -0.57, "range": "1.07 eV, 299% of their mean size (0.34 eV without RPBE)", "signs": "differ, but only by RPBE's"}, "rates": {"about": "By transition-state theory, at kT/h over the highest in free energy of the top and the two sides, with no tunnelling, diffusion or count of equivalent paths. Where two fragments meet, a constant is per site, and is to be multiplied by both coverages. The adsorbate's atoms vibrate harmonically on a rigid slab, with imaginary modes and those under 50 cm⁻¹ raised to that, which understates the entropy of what is loosely bound.", "°C": [200, 300, 400], "forward": {"rev-vdW-DF2_zero_point_change_to_the_top_eV": -0.05, "rev-vdW-DF2_prefactor_over_the_top_at_300_°C_per_s": "2.3e+13", "log10_rate_constant_per_s": {"rev-vdW-DF2": [6.2, 7.6, 8.5], "r²SCAN+rVV10": [4.6, 6.2, 7.3], "optB88-vdW": [6.4, 7.7, 8.6], "RPBE": [8.5, 9.4, 10.0], "range": [3.9, 3.2, 2.7], "range_without_RPBE": [1.8, 1.5, 1.3]}}, "backward": {"rev-vdW-DF2_zero_point_change_to_the_top_eV": -0.01, "rev-vdW-DF2_prefactor_over_the_top_at_300_°C_per_s": "4.2e+10", "log10_rate_constant_per_s": {"rev-vdW-DF2": [5.3, 6.2, 6.9], "r²SCAN+rVV10": [6.9, 7.5, 8.0], "optB88-vdW": [5.1, 6.0, 6.7], "RPBE": [-0.6, 1.4, 2.7], "range": [7.5, 6.1, 5.3], "range_without_RPBE": [1.8, 1.5, 1.3]}}}, "in_rev-vdW-DF2": {"apart": {"OC(O)C(O)CC(O)O*": "O to 2 Cu (×3); C to 2 Cu; C to 1 Cu", "CC(O)C(O)O*": "C to 3 Cu; O to 1 Cu (×2)", "CO2*": "no bond to the slab"}, "along_the_path": {"before": {"eV_against_the_top_on_the_structures_mesh": -0.62, "parting_C2–C4_Å": 1.5, "bonded": "O to 2 Cu (×3); C to 2 Cu; C to 1 Cu"}, "top": {"eV_against_the_top_on_the_structures_mesh": 0.0, "parting_C2–C4_Å": 2.07, "bonded": "O to 1 Cu (×2); C to 3 Cu; C to 1 Cu; O to 2 Cu"}, "after": {"eV_against_the_top_on_the_structures_mesh": -0.53, "parting_C2–C4_Å": 3.34, "bonded": "C to 3 Cu; C to 1 Cu; O to 1 Cu; O to 2 Cu"}}, "at_the_top": {"bonds_to_the_slab_Å": {"O3–Cu(s)": [2.07], "C4–Cu(s)": [1.96, 2.01, 2.09], "C5–Cu(s)": [2.1], "O6–Cu(s)": [2.12], "O8–Cu(s)": [2.04, 2.11]}, "own_bonds_Å": {"O1–C2": 1.18, "C2–O3": 1.23, "C4–C5": 1.41, "C5–O6": 1.32, "C5–C7": 1.54, "C7–O8": 1.35, "C7–O9": 1.2}, "bader_charge_e": -1.79, "bader_charges_e": {"O1": -1.07, "C2": 1.93, "O3": -1.14, "C4": -0.5, "C5": 0.58, "O6": -1.04, "C7": 1.59, "O8": -1.08, "O9": -1.05}, "work_function_eV": {"clean": 5.02, "with_it": 6.49}, "d_band_centre_of_the_bonded_atoms_when_clean_eV": -2.44, "largest_move_of_a_slab_atom_Å": 0.24, "wavenumbers_cm-1": "312i 38 67 89 110 132 167 186 207 220 250 257 336 371 497 570 588 660 694 755 807 1010 1131 1164 1234 1725 1972", "structure_Å": "O1 0.00 0.00 3.46; C2 -0.58 0.51 2.57; O3 -1.00 1.57 2.11; C4 -1.23 -0.98 1.29; C5 -1.40 -2.28 1.84; O6 -2.48 -3.03 1.70; C7 -0.24 -3.00 2.55; O8 0.65 -3.53 1.68; O9 -0.17 -3.10 3.75; Cu(s) -1.12 2.03 0.09; Cu(s) -1.06 -2.40 -0.23; Cu(s) -2.49 -0.17 0.03; Cu(s) 0.18 -0.22 0.08; Cu(s) -3.72 -2.39 0.10; Cu(s) 0.16 -4.66 0.06; Cu(s) 1.49 -2.41 0.10"}}, "run_times": ["a search for a fragment's poses with the learned potential PET-MAD (73 atoms): 457 s on 16 vCPUs (AMD EPYC).", "a search for a step's saddles with the learned potential PET-MAD (73 atoms): 1,075 s on 16 vCPUs (AMD EPYC).", "rev-vdW-DF2 search for a saddle and its ends in our DFT code, with the learned potential PET-MAD choosing the steps, 2 runs (73 atoms): 652 to 723 s each on 16 vCPUs (AMD EPYC, Intel Xeon).", "rev-vdW-DF2 relaxation of a slab in our DFT code (64 atoms): 33 s on 16 vCPUs (AMD EPYC).", "rev-vdW-DF2 single point on a slab in our DFT code, with a search for lower electronic states, 3 runs (64 to 73 atoms): 61 to 978 s each on 16 vCPUs (AMD EPYC, Intel Xeon).", "r²SCAN+rVV10 single point on a slab in our DFT code, with a search for lower electronic states, 2 runs (64 to 73 atoms): 156 to 264 s each on 16 vCPUs (AMD EPYC).", "optB88-vdW single point on a slab in our DFT code, with a search for lower electronic states, 2 runs (64 to 73 atoms): 51 to 73 s each on 16 vCPUs (AMD EPYC).", "RPBE single point on a slab in our DFT code, with a search for lower electronic states, 2 runs (64 to 73 atoms): 42 to 170 s each on 16 vCPUs (AMD EPYC, Intel Xeon).", "searches for saddles and their ends with a learned potential, and not DFT (73 atoms): 21 s on one shared H100.", "rev-vdW-DF2 force constants of an adsorbate by finite differences in our DFT code, 2 runs (73 atoms): 696 to 924 s each on 16 vCPUs (AMD EPYC, Intel Xeon)."]}